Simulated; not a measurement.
{"formula": "C9H6AuClN3PS3", "space_group": "P-1", "property": "spin–orbit splittings at the band edges", "method": {"name": "r²SCAN with spin–orbit coupling", "program": "dft", "known_error": "In our tests on 11 semiconductors with no atom heavier than tellurium, r²SCAN's split-off energies were typically 5% under the measured ones (in Carrier and Wei, arXiv:cond-mat/0403409), while its gaps are usually too narrow, and its spin splittings have had only one test against measurement (Sakano et al., arXiv:1205.3005)."}, "notes": ["The bands, and so the gap, were made self-consistent with spin–orbit coupling, with no atom moved.", "The crystal has an inversion, which with time reversal keeps every level twofold, so no band's spins are split.", "Coordinates of k are in the reciprocal axes of the conventional cell.", "The remaining notes are on the crystal's structure and ground state.", "In a crystal of molecules, the gap in r²SCAN+rVV10 was typically 35 to 45% narrower than by G₀W₀ in our tests."], "structure": {"cell": {"a": 8.45, "b": 8.598, "c": 9.496, "alpha": 91.24, "beta": 98.21, "gamma": 105.45}, "sites": [["Au", "2i", 0.0584, 0.4833, 0.3034], ["C", "2i", 0.0211, 0.0675, 0.1763], ["C", "2i", 0.1663, 0.861, 0.1868], ["C", "2i", 0.1772, 0.1128, 0.1392], ["C", "2i", 0.2866, 0.634, 0.0394], ["C", "2i", 0.299, 0.1267, 0.5419], ["C", "2i", 0.335, 0.4843, 0.8687], ["C", "2i", 0.3638, 0.2863, 0.5193], ["C", "2i", 0.4108, 0.6329, 0.8257], ["C", "2i", 0.4292, 0.7465, 0.3256], ["P", "2i", 0.2311, 0.6789, 0.2095], ["N", "2i", 0.2584, 0.9954, 0.1455], ["N", "2i", 0.2654, 0.4851, 0.9895], ["N", "2i", 0.4828, 0.6431, 0.4056], ["H", "2i", 0.066, 0.8613, 0.82], ["H", "2i", 0.1815, 0.0455, 0.4944], ["H", "2i", 0.2343, 0.2315, 0.1051], ["H", "2i", 0.304, 0.3581, 0.4488], ["H", "2i", 0.3278, 0.3706, 0.8138], ["H", "2i", 0.4689, 0.6603, 0.7316], ["S", "2i", 0.0246, 0.1274, 0.7781], ["S", "2i", 0.3952, 0.7809, 0.9404], ["S", "2i", 0.4339, 0.0618, 0.6622], ["Cl", "2i", 0.1073, 0.7183, 0.5826]], "relaxed_in": "r²SCAN+rVV10", "starting_structure": "a measured one from the Crystallography Open Database"}, "values": {"r²SCAN_gap_without_the_coupling_eV": 3.19, "r²SCAN_gap_with_the_coupling_eV": 3.13, "valence_top_at": "near k = (0.25, 0.25, −0.33)", "conduction_bottom_at": "near k = (−0.38, 0.08, 0.04)", "valence_spin_splitting_meV": 0, "valence_spin_splitting_coefficient_α_eV_Å": 0, "conduction_spin_splitting_meV": 0, "conduction_spin_splitting_coefficient_α_eV_Å": 0}, "ground_state": {"method": "r²SCAN+rVV10", "program": "dft", "energy_above_hull_meV_per_atom": 363, "magnetic_order": "none"}, "notes_on_the_results": {"notes": ["Without the coupling, neither edge is a threefold level that lies clear of the other bands, so no split-off energy is given."]}, "run_times": {"this_property": ["r²SCAN single point, 2 runs (48 atoms): 13 s (18 k-points) and 25 s (64 k-points) on 16 vCPUs (Intel Xeon).", "r²SCAN single point with band energies, 2 runs (48 atoms, 18 k-points): 37 s (bands at 31 k-points) and 48 s (bands at 79 k-points) on 16 vCPUs (Intel Xeon).", "r²SCAN+SOC single point with band energies (48 atoms, 18 k-points, with a search for the band edges over many further k-points): 41 s on 16 vCPUs (Intel Xeon).", "Together these used 44 vCPU-minutes."]}}